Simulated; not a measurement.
{"material": "amorphous SiO₂/largely crystalline HfO₂ with an oxide layer of 75% Ga and 25% Pr", "family": "dipole layers between amorphous silica and largely crystalline hafnia", "design": {"dopant": "Ga", "codopant": "Pr", "share": 25}, "added_cations_1e14_per_cm2": {"Ga": 5.44, "Pr": 1.81}, "method": "Learned potentials made this structure. NEP89 quenched the two films, and PET-MAD relaxed them, and then, with every mass set to 25 u, melted the middle of the stack at 5000 K, held it at 3200 K for 4.5 ps, cooled it to 1400 K in 9 ps and then to 100 K, and relaxed it. r²SCAN in our DFT code at 500 eV (PAW, Γ point, dipole correction) then relaxed it for up to 12 steps, towards 0.12 eV/Å. Atoms tagged 0 stayed where the potentials put them, and those tagged 2 moved as one body. The undoped stacks' and crystalline oxides' values were calculated beforehand in our DFT code, with the same PAW files. A threshold shift is the vacuum step of a blank, which is the same stack with a layer of HfO₂, less this stack's. The learned potential is poor for open 4f shells, so it melted La in place of Pr, and only the DFT relaxation tells the two apart. There Pr is trivalent, with its 4f electrons held in the core, so their levels are left out of the gap.", "check_against_measurements": "This method missed its check: for six elements, differences between mean shifts were 0.32 V off, where 0.25 was allowed and predicting no change gives 0.44. That supports a large change's direction, and not its size. The other quantities are unchecked. No measured shift was compared for Ga. No measured shift was compared for Pr.", "limits": "There is no silicon channel, gate metal or fixed charge, and the layer was put at the interface by hand. The potentials have no explicit long-range electrostatics. PET-MAD's energies favour large dipoles more than r²SCAN's do, so it probably exaggerates differences between layers. The slab's free faces can set its gap. The melt's height is fixed by an assumed volume for each oxide, which the added thickness mostly repeats.", "note": "This is one small glass. Its step scatters from glass to glass by 0.6 to 1.2 V, depending on the layer, so only the mean of many is a prediction. A state's shares are as our DFT code divides it among the atoms, and another division would give other shares.", "caution": "Some of these results are doubtful; see the notes after them.", "zero_of_the_shifts": "The blank only adds HfO₂ to HfO₂, which should shift nothing, yet its vacuum step lies 0.26 ± 0.05 V from that of the stack with no layer, for an unknown cause. So the zero of these shifts is unsure by about that much, and those from the blank were mostly more negative than the measured ones. This layer's mean shift is negative from the blank and positive from the stack with no layer, so the calculation doesn't show which way it moves a threshold.", "threshold_shift_of_all_cells_V": {"mean": -0.034, "standard_error": 0.068, "cells": 127, "mean_from_the_stack_with_no_layer": 0.227}, "r2SCAN": {"vacuum_step_hafnia_less_silica_eV": 0.04, "slab_gap_eV": 2.677, "highest_filled_state_shares": {"O": 0.94, "Si": 0.0, "Hf": 0.02, "Ga": 0.03, "Pr": 0.01}, "lowest_empty_state_shares": {"O": 0.48, "Si": 0.52, "Hf": 0.0, "Ga": 0.0, "Pr": 0.0}, "threshold_shift_V": -1.862, "largest_force_left_eV_per_angstrom": 0.106, "dopants": {"Ga": {"effective_coordination_number": 4.04, "oxygen_bond_angstrom": 1.875, "share_of_its_oxygens_on_Si": 0.3, "share_of_its_oxygens_on_Hf": 0.6}, "Pr": {"effective_coordination_number": 6.02, "oxygen_bond_angstrom": 2.436, "share_of_its_oxygens_on_Si": 0.08, "share_of_its_oxygens_on_Hf": 0.75}}, "Si_O_Si_bridges": 43, "oxygens_on_one_Si": 9, "O_O_bonds": 0}, "structure_from_the_learned_potentials": {"cell_angstrom": [10.5, 10.5, 29.0], "elements": "O O Si O O O O O O Si Si Si Si O O Si O Si O O O Si Si O O Si O O Si O O O O Si O Si Si O O Si O O O O O O O O Si O O O Si O O O O Si Si Si Si O Si Si O O O O O Si O O Hf O O Hf O Hf Hf O O O Hf Hf O O Hf O Hf O Hf O O O Hf O Hf O O O O O Hf O O O O O O O O O O O O O O O O Hf O O Hf Hf O O O Hf O O Hf Hf O O O Hf O O Hf Hf O Hf Hf Hf Ga O O Ga O Pr O O O O O Pr O O Ga Ga Ga O O Ga", "tags": "11001001010010001110111011101010100111100110100101100101011000010011101021212121212121112222221211111221222211121111211111121122221122221221212211111111111111111111", "positions_angstrom": [[10.38, 3.37, 12.975], [4.35, 8.523, 10.003], [0.344, 5.976, 6.319], [9.718, 9.804, 5.508], [2.91, 2.014, 8.827], [4.152, 6.838, 8.006], [7.251, 0.693, 5.392], [8.966, 3.565, 10.712], [0.529, 8.757, 7.627], [6.725, 0.311, 11.409], [0.458, 9.596, 8.999], [3.5, 6.407, 6.579], [2.595, 7.259, 12.68], [6.832, 5.11, 6.869], [0.654, 3.058, 8.051], [5.507, 4.121, 6.738], [7.072, 10.414, 9.848], [7.68, 8.344, 12.49], [7.992, 5.553, 9.321], [6.113, 8.684, 8.012], [2.401, 4.166, 12.5], [4.04, 3.129, 9.331], [7.916, 4.835, 10.826], [4.323, 5.068, 6.122], [9.031, 8.098, 11.556], [0.012, 8.611, 11.86], [1.457, 5.607, 18.022], [5.189, 3.599, 8.246], [1.318, 2.067, 9.103], [5.562, 2.706, 5.866], [8.256, 5.582, 12.217], [8.28, 10.356, 7.596], [6.926, 1.856, 11.74], [6.818, 10.139, 8.279], [4.544, 0.043, 5.476], [0.243, 0.0, 14.146], [2.341, 4.927, 11.093], [5.193, 10.331, 11.678], [0.617, 8.835, 10.309], [5.759, 1.071, 6.029], [3.595, 9.379, 7.626], [3.655, 8.471, 12.577], [4.671, 2.471, 10.645], [9.48, 6.137, 7.249], [2.926, 6.415, 11.322], [8.721, 3.647, 7.6], [3.735, 7.748, 5.617], [0.979, 7.531, 12.509], [0.486, 8.895, 5.992], [0.82, 2.316, 10.616], [6.236, 7.904, 11.796], [1.92, 6.02, 6.797], [4.563, 8.34, 8.43], [6.397, 4.301, 10.946], [1.916, 9.595, 5.548], [0.702, 4.906, 10.836], [0.292, 7.362, 5.423], [4.86, 8.755, 11.53], [5.774, 3.023, 11.721], [8.717, 0.44, 6.124], [3.476, 9.358, 5.998], [0.119, 4.393, 5.841], [10.071, 3.192, 6.835], [10.448, 3.525, 11.33], [9.642, 1.796, 6.122], [0.574, 0.648, 8.623], [6.657, 0.366, 19.91], [0.267, 10.008, 12.571], [5.262, 3.306, 13.194], [8.234, 5.179, 7.736], [7.639, 9.973, 12.426], [5.866, 0.78, 7.625], [6.676, 5.898, 22.081], [8.884, 5.392, 17.701], [4.927, 7.011, 21.79], [3.202, 6.837, 18.326], [6.675, 4.525, 23.553], [5.01, 4.295, 19.461], [1.428, 3.234, 23.181], [7.961, 3.413, 14.845], [3.178, 4.525, 23.552], [4.683, 5.462, 17.809], [8.427, 8.484, 23.177], [3.251, 1.735, 18.389], [1.43, 9.739, 21.594], [2.232, 4.002, 15.362], [8.366, 4.275, 19.464], [10.146, 5.656, 19.945], [3.176, 5.898, 22.079], [3.176, 9.775, 23.553], [10.177, 0.651, 22.077], [10.177, 4.527, 23.554], [3.177, 2.084, 23.608], [6.677, 7.334, 23.606], [1.452, 9.532, 19.491], [1.428, 4.489, 21.597], [10.289, 6.902, 18.302], [6.728, 5.588, 19.788], [3.352, 1.732, 16.3], [6.74, 8.383, 19.49], [10.278, 2.644, 16.06], [8.425, 4.489, 21.598], [8.427, 3.234, 23.181], [8.743, 8.093, 17.811], [10.177, 2.086, 23.605], [3.176, 7.334, 23.604], [4.927, 1.763, 21.791], [10.177, 7.337, 23.605], [10.109, 3.119, 19.595], [1.484, 2.728, 18.0], [8.454, 0.394, 18.003], [8.425, 9.739, 21.593], [1.403, 0.223, 17.736], [10.28, 0.424, 19.858], [4.859, 0.271, 18.053], [3.073, 0.401, 19.94], [8.426, 7.014, 21.79], [9.269, 0.635, 14.303], [3.212, 3.191, 19.786], [6.683, 1.568, 18.21], [3.122, 8.33, 19.768], [8.305, 2.927, 17.738], [10.098, 1.692, 18.154], [6.676, 0.648, 22.08], [4.994, 2.841, 17.996], [3.212, 5.661, 19.973], [10.176, 9.777, 23.547], [1.428, 8.484, 23.177], [4.926, 9.736, 21.596], [1.428, 1.766, 21.79], [8.463, 9.426, 19.412], [1.426, 4.219, 19.485], [4.928, 4.487, 21.595], [6.678, 2.084, 23.607], [6.678, 9.775, 23.552], [4.927, 8.482, 23.179], [7.916, 7.722, 13.934], [8.427, 1.765, 21.789], [3.176, 0.648, 22.081], [1.28, 4.905, 14.028], [1.426, 7.014, 21.788], [4.98, 9.339, 19.486], [10.176, 5.899, 22.081], [4.928, 3.233, 23.179], [4.598, 0.307, 16.102], [6.743, 3.055, 19.711], [1.381, 1.13, 14.371], [1.842, 9.432, 16.333], [4.726, 8.081, 17.854], [6.704, 6.92, 17.431], [6.133, 1.306, 16.086], [6.917, 5.592, 15.467], [9.854, 5.372, 14.901], [3.106, 4.38, 9.774], [3.532, 9.441, 15.705], [5.494, 3.571, 15.366], [2.551, 6.457, 14.063], [1.52, 8.109, 17.707], [1.68, 2.316, 15.733], [8.988, 4.196, 16.233], [9.314, 2.39, 14.251], [10.3, 8.34, 19.756], [0.496, 9.266, 15.159], [8.161, 5.883, 14.072]]}, "structure_after_r2SCAN": {"cell_angstrom": [10.5, 10.5, 29.0], "elements": "O O Si O O O O O O Si Si Si Si O O Si O Si O O O Si Si O O Si O O Si O O O O Si O Si Si O O Si O O O O O O O O Si O O O Si O O O O Si Si Si Si O Si Si O O O O O Si O O Hf O O Hf O Hf Hf O O O Hf Hf O O Hf O Hf O Hf O O O Hf O Hf O O O O O Hf O O O O O O O O O O O O O O O O Hf O O Hf Hf O O O Hf O O Hf Hf O O O Hf O O Hf Hf O Hf Hf Hf Ga O O Ga O Pr O O O O O Pr O O Ga Ga Ga O O Ga", "tags": "11001001010010001110111011101010100111100110100101100101011000010011101021212121212121112222221211111221222211121111211111121122221122221221212211111111111111111111", "positions_angstrom": [[10.523, 3.353, 12.887], [4.368, 8.554, 9.991], [0.344, 5.976, 6.319], [9.718, 9.804, 5.508], [2.928, 2.01, 8.797], [4.152, 6.838, 8.006], [7.251, 0.693, 5.392], [8.981, 3.562, 10.683], [0.529, 8.757, 7.627], [6.678, 0.382, 11.387], [0.458, 9.596, 8.999], [3.5, 6.407, 6.579], [2.514, 7.318, 12.549], [6.832, 5.11, 6.869], [0.654, 3.058, 8.051], [5.507, 4.121, 6.738], [7.062, 10.41, 9.851], [7.65, 8.476, 12.499], [8.009, 5.576, 9.299], [6.113, 8.684, 8.012], [2.501, 4.219, 12.296], [4.013, 3.167, 9.298], [7.966, 4.859, 10.794], [4.323, 5.068, 6.122], [8.958, 8.286, 11.491], [-0.019, 8.648, 11.81], [1.915, 5.665, 17.724], [5.189, 3.599, 8.246], [1.336, 2.058, 9.078], [5.562, 2.706, 5.866], [8.395, 5.668, 12.111], [8.28, 10.356, 7.596], [6.895, 1.933, 11.637], [6.818, 10.139, 8.279], [4.544, 0.043, 5.476], [0.534, -0.029, 14.045], [2.32, 5.009, 10.923], [5.138, 10.422, 11.633], [0.619, 8.779, 10.269], [5.759, 1.071, 6.029], [3.595, 9.379, 7.626], [3.522, 8.573, 12.468], [4.621, 2.599, 10.653], [9.48, 6.137, 7.249], [2.814, 6.529, 11.146], [8.721, 3.647, 7.6], [3.735, 7.748, 5.617], [0.879, 7.51, 12.469], [0.486, 8.895, 5.992], [0.852, 2.311, 10.58], [6.181, 8.014, 11.877], [1.92, 6.02, 6.797], [4.563, 8.34, 8.43], [6.431, 4.392, 10.951], [1.916, 9.595, 5.548], [0.688, 4.914, 10.707], [0.292, 7.362, 5.423], [4.807, 8.844, 11.526], [5.765, 3.118, 11.698], [8.717, 0.44, 6.124], [3.476, 9.358, 5.998], [0.119, 4.393, 5.841], [10.071, 3.192, 6.835], [10.484, 3.534, 11.262], [9.642, 1.796, 6.122], [0.574, 0.648, 8.623], [7.116, 0.43, 19.609], [0.374, 10.05, 12.454], [5.289, 3.388, 13.171], [8.234, 5.179, 7.736], [7.56, 10.103, 12.49], [5.866, 0.78, 7.625], [7.154, 5.979, 21.778], [9.312, 5.461, 17.468], [5.405, 7.092, 21.487], [3.667, 6.9, 18.024], [7.152, 4.606, 23.25], [5.455, 4.352, 19.175], [1.906, 3.315, 22.878], [8.217, 3.407, 14.684], [3.656, 4.606, 23.249], [5.117, 5.478, 17.488], [8.905, 8.565, 22.874], [3.708, 1.788, 18.099], [1.907, 9.82, 21.291], [2.63, 4.023, 15.156], [8.813, 4.33, 19.203], [10.63, 5.728, 19.651], [3.654, 5.979, 21.775], [3.654, 9.856, 23.25], [10.655, 0.732, 21.774], [10.655, 4.608, 23.25], [3.655, 2.165, 23.304], [7.155, 7.415, 23.303], [1.926, 9.593, 19.194], [1.906, 4.57, 21.294], [10.749, 6.974, 18.014], [7.179, 5.663, 19.469], [3.82, 1.79, 15.998], [7.215, 8.458, 19.248], [10.661, 2.756, 15.796], [8.903, 4.57, 21.295], [8.905, 3.315, 22.877], [9.2, 8.162, 17.535], [10.655, 2.167, 23.302], [3.654, 7.414, 23.3], [5.405, 1.844, 21.487], [10.655, 7.418, 23.302], [10.568, 3.19, 19.304], [1.934, 2.78, 17.691], [8.922, 0.465, 17.716], [8.903, 9.82, 21.29], [1.872, 0.282, 17.42], [10.758, 0.495, 19.554], [5.306, 0.318, 17.767], [3.536, 0.467, 19.641], [8.904, 7.094, 21.486], [9.57, 0.562, 14.378], [3.657, 3.252, 19.481], [7.141, 1.612, 17.924], [3.585, 8.389, 19.477], [8.729, 2.995, 17.484], [10.542, 1.77, 17.877], [7.154, 0.729, 21.777], [5.447, 2.888, 17.726], [3.694, 5.731, 19.665], [10.654, 9.858, 23.243], [1.906, 8.565, 22.874], [5.404, 9.817, 21.293], [1.906, 1.846, 21.487], [8.94, 9.493, 19.122], [1.878, 4.288, 19.184], [5.406, 4.568, 21.292], [7.156, 2.165, 23.303], [7.155, 9.856, 23.249], [5.405, 8.563, 22.876], [8.016, 7.8, 13.888], [8.904, 1.846, 21.486], [3.654, 0.729, 21.778], [1.484, 4.853, 13.922], [1.904, 7.095, 21.485], [5.445, 9.397, 19.205], [10.654, 5.98, 21.778], [5.406, 3.314, 22.876], [5.063, 0.358, 15.82], [7.186, 3.118, 19.44], [1.689, 1.087, 14.236], [2.317, 9.481, 16.035], [5.204, 8.133, 17.585], [7.169, 6.957, 17.277], [6.58, 1.375, 15.831], [7.263, 5.592, 15.359], [10.099, 5.461, 14.713], [3.071, 4.452, 9.601], [4.0, 9.496, 15.396], [5.793, 3.658, 15.311], [2.631, 6.484, 13.902], [1.998, 8.17, 17.421], [2.098, 2.329, 15.514], [9.263, 4.265, 16.003], [9.544, 2.317, 14.186], [10.777, 8.405, 19.462], [0.93, 9.18, 14.927], [8.405, 5.976, 13.937]]}, "notes_on_the_results": {"known_limit": "Where our DFT code holds a lanthanide's 4f shell in the core, it uses pslibrary's PAW files with an added f projector. That projector was set by agreement with VASP, so a repeat in VASP isn't wholly independent. "}, "run_times": ["melt and quench of 2 cells with the learned potential PET-MAD, 64 runs (164 atoms): 2,189 to 5,315 s each on 4 vCPUs (AMD EPYC, Intel Xeon).", "r²SCAN relaxation in our DFT code, 127 runs (164 atoms): 112 to 1,288 s each on 16 vCPUs (AMD EPYC, Intel Xeon).", "HSE06 single point in our DFT code, 4 runs (164 atoms): 423 to 804 s each on 16 vCPUs (AMD EPYC, Intel Xeon).", "r²SCAN relaxation in our DFT code (164 atoms): 599 s on 16 vCPUs (AMD EPYC)."]}